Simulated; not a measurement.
{"formula": "Na2CuP2O7", "space_group": "C2/c", "property": "refractive index and optical absorption", "method": {"name": "r²SCAN by independent particles, moved to HSE06's gap, without excitons, local fields, phonons or spin–orbit coupling", "program": "dft", "known_error": "We have no test on magnets, and in our tests on 54 other crystals with direct gaps over 1.2 eV, it missed the refractive index measured below the gap by 3% on average."}, "notes": ["The onsets share the error of HSE06's gap. In our tests on nine magnetic oxides of copper, HSE06's gap was always wider than the measured one, by 1.4 eV on average.", "Coordinates of k are in the reciprocal axes of the conventional cell.", "The remaining notes are on the crystal's structure and ground state.", "r²SCAN can choose the wrong magnetic order, or give one to a crystal that really has none."], "caution": "Some of these results are doubtful; see the notes after them.", "values": {"refractive_index_at_long_wavelengths": 1.57, "electronic_permittivity": 2.48, "refractive_index_at_589_nm": 1.59, "refractive_index_at_589_nm_by_polarisation": {"at 4° from c": 1.57, "nearly perpendicular to the bc plane": 1.6, "along b": 1.6}, "birefringence_at_long_wavelengths": 0.025, "birefringence_at_589_nm": 0.027, "abbe_number": 46, "onset_of_direct_absorption_at_1_per_μm_eV": 4.33, "onset_above_band_gap_eV": 0.02, "onset_of_direct_absorption_at_10_per_μm_eV": 4.35, "direct_absorption_at_589_nm_per_μm": 0, "efficiency_of_an_ideal_solar_cell_0.5_μm_thick_by_direct_absorption_percent": 0.0}, "structure": {"cell": {"a": 14.594, "b": 5.749, "c": 7.984, "beta": 114.61}, "sites": [["Na", "8f", 0.2289, 0.1397, 0.2984], ["Cu", "4a", 0, 0, 0], ["P", "8f", 0.1052, 0.342, 0.8443], ["O", "4e", 0, 0.5179, 0.25], ["O", "8f", 0.1015, 0.2159, 0.0101], ["O", "8f", 0.1086, 0.1687, 0.6996], ["O", "8f", 0.1892, 0.4848, 0.3985]], "relaxed_in": "r²SCAN", "starting_structure": "a measured one from the Crystallography Open Database"}, "ground_state": {"method": "r²SCAN", "program": "dft", "energy_above_hull_meV_per_atom": 0, "magnetic_order": "antiferromagnetic"}, "notes_on_the_results": {"notes": ["Every transition is moved up by 2.32 eV, which makes the least direct gap 4.33 eV, as in HSE06. That is also its band gap, to within 0.02 eV.", "The transition across r²SCAN's least direct gap, at a point near k = (0.27, 0.22, 0.11), is forbidden or nearly so: its Kane energy 2|p|²/m is under 0.01 eV. No transition at that point up to 3.0 eV higher has a mean Kane energy of 1 eV. But absorption is strong just above that gap, so the transition across the least direct gap doesn't describe the edge.", "Some polarisation reaches 1 per μm at 4.33 eV, but from 4.45 to 4.70 eV none does, and only at 5.08 eV do they all. The first polarisation lies along c and the last at 50° from c, 52° apart. In between, the strongest absorption falls back to 0.00 per μm, at 4.54 eV.", "Up to 11 eV, the mean ε₂, smoothed, has 5 peaks, of which the lowest in energy and the most prominent are 0.57 at 5.2 eV, 2.1 at 5.9 eV, 0.26 at 7.7 eV and 1.3 at 10.3 eV.", "The shift exceeds the gap that it corrects, so the strength of the absorption near the edge is uncertain. Where that absorption is strong, the index is uncertain too, even at long wavelengths. In a magnet one shift for all transitions is crude, and those within an ion's own shell, which colour many such crystals, are missing.", "A weaker band lies below the main absorption, and the onset at 1 per μm may be either's.", "The remaining notes are on the crystal's structure and ground state.", "Without a U, the gap in r²SCAN of a compound with moments on an open d shell can be several times too narrow."]}, "run_times": {"this_property": ["HSE06 single point with band energies (24 atoms, 30 k-points, bands at 6 k-points, spin-polarised): 88 s on 16 vCPUs (AMD EPYC).", "r²SCAN single point with independent-particle optics, 2 runs (24 atoms, 135 k-points, spin-polarised): 71 s (1 k-point for the optics, 34 empty bands) and 22 min (68 empty bands) on 16 vCPUs (AMD EPYC).", "Together these used 6.6 vCPU-hours."]}}